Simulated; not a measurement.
{"formula": "SrAl2TeO6", "space_group": "C2/c", "property": "dielectric response", "method": {"name": "r²SCAN perturbation theory, at 0 K", "program": "dft", "known_error": "In our tests against measurements, in r²SCAN, electronic permittivities of main-group and closed-shell compounds were typically 4% too high (65 crystals), and static ones under 20 were 4% off (85, mostly measured at room temperature)."}, "notes": ["The indices and the reflectance, at normal incidence, hold well below the gap and above the vibrations, and the polarisability is by Clausius and Mossotti's relation. A single permittivity is a mean over directions, and the single index and the reflectance follow from the mean electronic permittivity. The principal indices are listed lowest first, and the birefringence is their spread.", "Tensors have x along a and y in the plane of a and b, and a Born tensor is that of the atom at its site's listed position, with a row for each direction of the field. An element's sites are numbered in the structure's order.", "The listed frequencies are harmonic, at Γ and transverse, with each degenerate set given once. Stability away from Γ wasn't calculated.", "The values leave out spin–orbit coupling.", "The remaining notes are on the crystal's structure and ground state.", "The gap in r²SCAN is typically 20 to 30% too narrow, by our tests."], "structure": {"cell": {"a": 10.398, "b": 9.767, "c": 5.727, "beta": 106.48}, "sites": [["Sr", "4e", 0, 0.158, 0.25], ["Al", "8f", 0.2162, 0.0935, 0.7994], ["Te", "4e", 0, 0.6308, 0.25], ["O", "8f", 0.115, 0.2388, 0.6688], ["O", "8f", 0.1169, 0.3524, 0.1063], ["O", "8f", 0.1682, 0.0147, 0.0392]], "relaxed_in": "r²SCAN", "starting_structure": "a calculated one from the Alexandria database"}, "values": {"static_permittivity": 8.31, "electronic_permittivity": 3.24, "ionic_permittivity": 5.07, "refractive_index": 1.8, "principal_refractive_indices": [1.76, 1.777, 1.86], "birefringence": 0.1, "reflectance_below_the_gap": 0.082, "electronic_polarisability_Å3_per_formula_unit": 14.2, "static_permittivity_tensor": [[7.57, 0, 1.03], [0, 7.33, 0], [1.03, 0, 10.0]], "electronic_permittivity_tensor": [[3.15, 0, 0.12], [0, 3.16, 0], [0.12, 0, 3.41]], "born_charges_e": [{"site": "Sr", "mean": 2.45, "tensor": [[2.11, 0, -0.23], [0, 2.49, 0], [-0.13, 0, 2.73]]}, {"site": "Al", "mean": 2.8, "tensor": [[2.98, -0.26, 0.31], [-0.15, 2.73, -0.16], [0.43, 0.19, 2.7]]}, {"site": "Te", "mean": 3.83, "tensor": [[3.22, 0, 0.77], [0, 3.19, 0], [0.8, 0, 5.08]]}, {"site": "O1", "mean": -1.86, "tensor": [[-1.89, 1.19, -0.1], [0.76, -2.09, -0.01], [-0.06, -0.23, -1.58]]}, {"site": "O2", "mean": -2.12, "tensor": [[-1.95, -0.05, -0.62], [-0.11, -1.6, -0.11], [-0.73, 0.15, -2.81]]}, {"site": "O3", "mean": -1.97, "tensor": [[-1.81, -0.23, 0.14], [-0.19, -1.88, 0.39], [0.03, 0.4, -2.22]]}], "infrared_active_frequencies_cm-1": [85, 149, 156, 176, 195, 218, 233, 256, 267, 288, 296, 324, 381, 382, 389, 409, 461, 502, 522, 531, 569, 723, 757, 784, 813, 815, 859], "permittivity_that_each_adds": [0.36, 0.25, 0.19, 0.34, 0.03, 0.42, 0.03, 0.18, 0.27, 0.32, 0.2, 0.26, 0.0, 0.97, 0.02, 0.03, 0.17, 0.07, 0.14, 0.0, 0.0, 0.4, 0.11, 0.16, 0.05, 0.11, 0.0], "other_optical_frequencies_cm-1": [55, 91, 100, 115, 135, 142, 155, 171, 202, 203, 228, 271, 305, 306, 308, 353, 412, 430, 450, 454, 493, 530, 537, 589, 728, 738, 752, 797, 859, 860], "highest_polar_longitudinal_frequency_cm-1": 893}, "ground_state": {"method": "r²SCAN", "program": "dft", "energy_above_hull_meV_per_atom": 50, "magnetic_order": "none"}, "notes_on_the_results": {"notes": ["Of the 5.07 that the ions add to the mean permittivity, 0.97 comes from the vibration at 382 cm⁻¹ (kinetic energy 71% O and 21% Al) and 0.42 from that at 218 cm⁻¹ (45% O and 45% Sr). The lowest vibration that adds 0.1 or more is at 85 cm⁻¹ (42% Sr, 32% Te and 23% O), and adds 0.36. The polar vibrations' mean frequency, weighted by what each adds and taken over inverse squares, is 210 cm⁻¹.", "The lowest optical vibration's kinetic energy is 36% Sr, 26% O, 20% Te and 17% Al, and the highest one's 88% O and 11% Al.", "The structure's symmetry forbids piezoelectricity."]}, "run_times": {"this_property": ["r²SCAN DFPT Γ-point phonons, permittivity and Born charges with their ground state (20 atoms, 36 k-points, further k-points of its own for the field's response): 93 s on 16 vCPUs (Intel Xeon)."]}}